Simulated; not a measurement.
{"formula": "RbGaH3", "space_group": "Imm2", "property": "spin–orbit splittings at the band edges", "method": {"name": "r²SCAN with spin–orbit coupling", "program": "dft", "known_error": "In our tests on 11 semiconductors with no atom heavier than tellurium, r²SCAN's split-off energies were typically 5% under the measured ones (in Carrier and Wei, arXiv:cond-mat/0403409), while its gaps are usually too narrow, and its spin splittings have had only one test against measurement (Sakano et al., arXiv:1205.3005)."}, "notes": ["The bands, and so the gap, were made self-consistent with spin–orbit coupling, with no atom moved.", "Coordinates of k are in the reciprocal axes of the conventional cell.", "The remaining notes are on the crystal's structure and ground state.", "The gap in r²SCAN is typically 20 to 30% too narrow, by our tests."], "values": {"r²SCAN_gap_without_the_coupling_eV": 3.53, "r²SCAN_gap_with_the_coupling_eV": 3.53, "valence_top_at": "zone-boundary point k = (0.5, 0.5, 0.5)", "conduction_bottom_at": "zone-boundary point k = (0, 0.5, 0.5)", "valence_spin_splitting_meV": 0, "conduction_spin_splitting_meV": 0, "conduction_spin_splitting_coefficient_α_eV_Å": "under 0.05"}, "structure": {"cell": {"a": 7.318, "b": 10.829, "c": 4.985}, "sites": [["Rb", "4d", 0, 0.1847, 0], ["Ga", "4c", 0.3316, 0, 0.4113], ["H", "4c", 0.2566, 0, 0.1079], ["H", "8e", 0.2309, 0.1192, 0.5391]], "relaxed_in": "r²SCAN", "starting_structure": "a calculated one from the Alexandria database"}, "ground_state": {"method": "r²SCAN", "program": "dft", "energy_above_hull_meV_per_atom": 33, "magnetic_order": "none"}, "notes_on_the_results": {"notes": ["Without the coupling, neither edge is a threefold level that lies clear of the other bands, so no split-off energy is given.", "Spins at the valence edge: the band's two branches lie within 1 meV of each other. The edge is a valley away from the k-points at which time reversal makes them meet, so it has no linear coefficient.", "Spins at the conduction edge: the band's two branches lie within 1 meV of each other. Near the zone-boundary point k = (0, 0.5, 0.5) they have no splitting that is linear in k, or one with a coefficient under 0.05 eV Å. The fit gives about 0.032, which is too small to be resolved here."]}, "run_times": {"this_property": ["r²SCAN+SOC single point with band energies (10 atoms, 72 k-points, with a search for the band edges over many further k-points): 8 s on 16 vCPUs (AMD EPYC)."]}}